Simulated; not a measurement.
{"formula": "SiO2", "space_group": "Pnnm", "property": "spin–orbit splittings at the band edges", "method": {"name": "r²SCAN with spin–orbit coupling", "program": "dft", "known_error": "In our tests on 11 semiconductors with no atom heavier than tellurium, r²SCAN's split-off energies were typically 5% under the measured ones (in Carrier and Wei, arXiv:cond-mat/0403409), while its gaps are usually too narrow, and its spin splittings have had only one test against measurement (Sakano et al., arXiv:1205.3005)."}, "notes": ["The bands, and so the gap, were made self-consistent with spin–orbit coupling, with no atom moved.", "The crystal has an inversion, which with time reversal keeps every level twofold, so no band's spins are split.", "Coordinates of k are in the reciprocal axes of the conventional cell.", "The remaining notes are on the crystal's structure and ground state.", "The gap in r²SCAN is typically 20 to 30% too narrow, by our tests."], "caution": "The crystal's structure or ground state is in some doubt; see the notes after the results.", "values": {"r²SCAN_gap_without_the_coupling_eV": 6.34, "r²SCAN_gap_with_the_coupling_eV": 6.34, "valence_top_at": "near k = (0.29, 0, 0)", "conduction_bottom_at": "Γ", "valence_spin_splitting_meV": 0, "valence_spin_splitting_coefficient_α_eV_Å": 0, "conduction_spin_splitting_meV": 0, "conduction_spin_splitting_coefficient_α_eV_Å": 0}, "measured": ["Measured on SiO2 (quartz, P3121): band gap 9.0 eV (approximate).", "Measured on SiO2 (phase not stated): band gap 9.0 eV (300 K)."], "structure": {"cell": {"a": 4.968, "b": 8.809, "c": 8.595}, "sites": [["Si", "8h", 0.0595, 0.1722, 0.1833], ["O", "4e", 0, 0, 0.2363], ["O", "4g", 0.0016, 0.1908, 0], ["O", "8h", 0.1307, 0.713, 0.2796]], "relaxed_in": "r²SCAN", "starting_structure": "a calculated one from the Alexandria database"}, "ground_state": {"method": "r²SCAN", "program": "dft", "energy_above_hull_meV_per_atom": 10, "magnetic_order": "none"}, "notes_on_the_results": {"notes": ["Without the coupling, neither edge is a threefold level that lies clear of the other bands, so no split-off energy is given.", "The remaining notes are on the crystal's structure and ground state.", "The crystal lies 10 meV per atom above another structure of this formula, a measured one (COD 9005017) in space group P3_221."]}, "run_times": {"this_property": ["r²SCAN+SOC single point with band energies (24 atoms, 24 k-points, with a search for the band edges over many further k-points): 14 s on 16 vCPUs (AMD EPYC)."]}}